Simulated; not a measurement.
{"formula": "Mg2PdAu", "space_group": "P4/mmm", "property": "Bader charges", "method": {"name": "r²SCAN, with Bader's analysis of the density", "program": "our DFT code", "known_error": "In our tests on over 100 crystals, our DFT code's and VASP's mean charges of an element differed by 0.01 e in the median, and by about 0.3 e at most, in perchlorates, where our DFT code's match a calculation with all the electrons."}, "notes": ["A Bader charge is not an oxidation state: in a salt it's usually smaller, and in an alloy it also counts how the atoms share the space.", "Our own script averages the atoms' charges, and gives any maximum of the density on a bond between two like atoms of a non-metal or metalloid to those atoms.", "Electrons between the atoms, as in an electride, count as an atom's unless the density has a maximum there.", "The values leave out spin–orbit coupling."], "structure": {"cell": {"a": 4.505, "c": 3.27}, "sites": [["Mg", "2e", 0, 0.5, 0.5], ["Pd", "1a", 0, 0, 0], ["Au", "1c", 0.5, 0.5, 0]], "relaxed_in": "r²SCAN", "starting_structure": "a calculated one from the Open Quantum Materials Database"}, "values": {"mean_charges_e": {"Mg": 1.6, "Pd": -1.48, "Au": -1.73}, "mean_basin_volumes_Å3": {"Mg": 5.6, "Pd": 26.2, "Au": 28.9}}, "ground_state": {"method": "r²SCAN", "program": "our DFT code", "energy_above_hull_meV_per_atom": 1, "magnetic_order": "none"}, "run_times": {"this_property": ["Our DFT code, r²SCAN single point with Bader charges (4 atoms, 3,146 k-points): 31 s on 4 vCPUs (Intel Xeon)."]}}